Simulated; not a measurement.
{"formula": "SnAsSe4", "space_group": "C2/m", "property": "relaxed structure and formation energy", "method": {"name": "r²SCAN+rVV10", "program": "dft", "known_error": "On layered crystals in our tests, it missed measured formation enthalpies by 0.08 eV per atom and volumes by 1.9% on average. Its competing phases and elements may have used any of our builds. Put on one zero, their energies agreed within 0.13 meV per atom in nine of ten, but about one magnetic run in fifty ended in another state."}, "notes": ["A learned potential took the relaxation's first steps, and DFT finished it. No distortion of lower symmetry was looked for, except any that an order of spins or orbitals brings, so the crystal may be unstable against one.", "The values with spin–orbit coupling rest on a further run, with no atom moved. All the others leave it out.", "The hull is built from a list of measured and predicted phases of these elements, in the same method. Most of those were relaxed by a learned potential and then loosely by DFT, which in a few left the potential's cell as it was.", "The states at the Fermi level are averaged over about 0.1 eV.", "A label such as Se1 counts that element's sites, in the structure's order.", "The formation energy is relative to grey Sn, grey As and trigonal Se.", "Our list of phases has no other structure of this formula, so none was compared."], "values": {"formation_energy_eV_per_atom": -0.195, "energy_above_hull_meV_per_atom": 83, "cohesive_energy_eV_per_atom": 3.08, "band_gap_eV": 0.0, "states_at_fermi_level_per_eV_per_atom": 0.4, "unenhanced_sommerfeld_coefficient_mJ_per_K2_per_mol_of_atoms": 0.94, "density_g_per_cm3": 5.71, "volume_Å3_per_atom": 24.69, "magnetic_order": "none", "formation_energy_with_spin_orbit_eV_per_atom": -0.193, "band_gap_with_spin_orbit_eV": 0.0, "states_at_fermi_level_with_spin_orbit_per_eV_per_atom": 0.4, "dimensions_of_bonding": 2, "is_polar": false, "nearest_neighbours_Å": {"As–Se": 2.64, "Sn–Se": 2.68}, "neighbours": {"Sn": "6 Se (4 at 2.68 and 2 at 2.72 Å) [SnSe₆ octahedron]", "As": "6 Se (4 at 2.64 and 2 at 2.65 Å) [AsSe₆ octahedron]", "Se1": "2 As at 2.64 Å and 1 Sn at 2.72 Å", "Se2": "1 As at 2.65 Å and 2 Sn at 2.68 Å"}, "shortest_distances_of_other_pairs_Å": {"Sn–Sn": 3.71}, "lowest_mixture_of_other_formulas": [{"formula": "SnSe2", "space_group": "P-3m1", "share_of_atoms": 0.5, "formation_energy_eV_per_atom": -0.443, "structure_is_from": "the Materials Project"}, {"formula": "As2Se3", "space_group": "P2_1/c", "share_of_atoms": 0.417, "formation_energy_eV_per_atom": -0.137, "structure_is_from": "the Materials Project"}, {"formula": "Se", "share_of_atoms": 0.083}], "energy_above_that_mixture_meV_per_atom": 83}, "structure": {"cell": {"a": 13.783, "b": 3.708, "c": 6.508, "beta": 117.01}, "sites": [["Sn", "2a", 0, 0, 0], ["As", "2d", 0, 0.5, 0.5], ["Se", "4i", 0.1283, 0, 0.4645], ["Se", "4i", 0.3721, 0, 0.0494]], "relaxed_in": "r²SCAN+rVV10", "before_relaxation": {"source": "a calculated one from the Alexandria database", "space_group": "C2/m", "cell": {"a": 14.779, "b": 3.772, "c": 6.549, "beta": 114.3}, "sites": [["Sn", "2a", 0, 0, 0], ["As", "2d", 0, 0.5, 0.5], ["Se", "4i", 0.1168, 0, 0.4505], ["Se", "4i", 0.382, 0, 0.0628]]}}, "notes_on_the_results": {"notes": ["Through its 6 Se, Sn shares edges with 2 Sn and 4 As. Through its 6 Se, As shares edges with 4 Sn and 2 As.", "The strongest bonds, judged by their lengths, form layers, and the shortest contact between those is Se–Se at 3.64 Å.", "No moments survive from a start with parallel spins."]}, "run_times": {"relaxation_and_ground_state": ["The learned potential PET-MAD, first guess at the structure, which DFT may not use (6 atoms): 12 s on 4 vCPUs (AMD EPYC).", "r²SCAN+rVV10 single point, 2 runs (6 atoms): 12 s (240 k-points, light settings) and 13 s (60 k-points, spin-polarised) on 4 vCPUs (Intel Xeon).", "r²SCAN+rVV10 single point (6 atoms, 240 k-points, spin-polarised, light settings): 5 s on 16 vCPUs (AMD EPYC).", "r²SCAN+rVV10 relaxation, 2 runs (6 atoms): 9 s (240 k-points, 9 steps) and 28 s (648 k-points, 8 steps) on 16 vCPUs.", "r²SCAN+rVV10 single point with band energies (6 atoms, 288 k-points, bands at 433 k-points): 8 s on 16 vCPUs (AMD EPYC).", "r²SCAN+rVV10 single point with density of states (6 atoms, 135 k-points, 1,080-point k-mesh for the density of states): 6 s on 16 vCPUs (AMD EPYC).", "r²SCAN+rVV10+SOC single point with density of states (6 atoms, 135 k-points, 1,080-point k-mesh for the density of states): 24 s on 16 vCPUs (AMD EPYC).", "Together these used 24 vCPU-minutes."]}}